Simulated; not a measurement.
{"title": "Br₂ breaking the Si–Si back bond of (*Si)₂SiBr₂, on Si(111), with one H on each top Si atom (after 1 HBr)", "sort": "cleavage of a back bond", "process": "chemical etching, by neutral molecules or atoms in a vacuum, with no ions, light or solvent", "equation": "(*Si)₂SiBr₂ + Br₂(g) → (*Si)SiBr₃ + *SiBr", "notation": "A star marks an atom that is bound to the rest of the solid, a dot a dangling bond, and (g) one molecule or atom in the gas.", "surface": "Si(111), with one H on each top Si atom. On the reacting Si atom, Br took the place of H. The surface had already been through (*Si)₃SiBr + HBr(g) → (*Si)₂SiBr₂ + *SiH. Each earlier step gave the lowest such product that a search found, whatever its barrier.", "molecules": ["Br₂, bromine"], "series": [{"series": "A molecule breaks one of a surface atom's bonds (the proton's relay: none; the surface: Si(111), with one H on each top Si atom; the site: 1; the bond: to *Si (a back bond); the atom's end groups: Br₂; the atom's bonds to the solid: 2; the earlier steps: 1 × HBr)", "what_changes": "the etchant", "here": "Br₂"}, {"series": "A molecule breaks one of a surface atom's bonds (the etchant: Br₂; the proton's relay: none; the atom's end groups: Br₂; the atom's bonds to the solid: 2; the earlier steps: 1 × HBr; the kind of bond: one to the solid)", "what_changes": "the surface and its site, and where an atom has unlike bonds the one that breaks", "here": "Si(111), with one H on each top Si atom; site 1; (*Si)₂SiBr₂; bond to *Si (a back bond)"}, {"series": "A molecule breaks one of a surface atom's bonds (the etchant: Br₂; the proton's relay: none; the surface: Si(111), with one H on each top Si atom; the site: 1; the atom's end groups at first: Br; the kind of bond: one to the solid; the earlier steps' gas: HBr)", "what_changes": "the number of earlier steps on that atom", "here": "1, (*Si)₂SiBr₂, bond to *Si (a back bond)"}, {"series": "A molecule breaks one of a surface atom's bonds (the etchant: X₂; the proton's relay: none; the surface: Si(111), with one H on each top Si atom; the site: 1; the bond: to *Si (a back bond); the atom's end groups: X₂; the atom's bonds to the solid: 2; the earlier steps: 1 × HX)", "what_changes": "the halogen X", "here": "Br"}], "method": {"slab": "The slab was cut from the bulk crystal, with 3 bilayers and an H-capped back. The lowest bilayer and its H are held. For this record DFT relaxed all but the 27 held atoms of the slab's 74 (Si₅₄H₁₈Br₂), in a periodic cell of 11.53 by 11.53 Å at 120° (1.15 nm²) that is 27.5 Å high.", "dft": "Plane-wave PAW DFT, with a cutoff of 510 eV (around which the plane waves fade out), a 2×2 mesh of k-points shifted from Γ by 0.5 and 0.5 of a step, Gaussian smearing of 0.01 eV and a dipole correction. Each gas is one molecule in a box, at the same cutoff. Structures were converged on r²SCAN+rVV10's own forces, to 0.03 eV/Å unless a doubt says otherwise, by our optimiser, in which a learned potential only chooses the next point. Each energy is then a single point with a search for lower electronic states, magnetic ones included. The values in HSE06-D3(BJ), rev-vdW-DF2, RPBE and ωB97M-V are such single points on r²SCAN+rVV10's structures, and not those methods' own minima or saddles. RPBE has no dispersion term, so can put a state that dispersion binds, as it does a large adsorbed molecule, far too high.", "search": "Paths were searched with the potential PET-MAD (PET-MAD-S 1.6, learned from r²SCAN without spin), with D3(BJ) added. From 2 choices of reacting atoms it relaxed 95 poses with the bonds half made, tried to climb from 3 of them to saddles, and drove the bonds from 26 other starts, and found 12 paths, repeats included. 2 of the lowest paths were then tried in DFT. A path, or another reaction altogether, may exist. Beside those counts, a second search from 21 new starts, with another learned potential, offered DFT no further path. Paths that begin after some other reaction were refused. That was so for 9 of the first search's tries, so another reaction may come first. Products with no other broken bond were also sought from every side of the bond. A further try sought open lines along which to lead the etchant to the bond, but none looked promising in PET-MAD, so DFT followed none. The adsorbed complex was relaxed from a minimum that this try or an earlier search had met.", "zero_point_terms": "They are harmonic, from the vibrations of 15 atoms at and around the reacting bonds, with all the others held.", "warnings": "The optimiser's points go through the program's interface for dynamics, which can warn of a trajectory's energy whenever the search jumps to an unrelated structure. A real change of electronic state at a given structure shows against its single point, and is then listed as a doubt."}, "known_errors": ["Where 17 saddles from the same search were set against experiments, mostly for small molecules on silicon and metals, r²SCAN+rVV10's energy from the gas was off by 0.38 eV on average (70% of their mean size), and too low in 16. Against seven measured activation energies of eliminations from silanes, halodisilanes and germanes in the gas, r²SCAN+rVV10 with zero-point terms was off by 0.18 eV on average (8%), and missed our mark on the changes between like reactions (0.28 eV off, or about 100% of their mean size). On those molecules ωB97M-V (7%) and CCSD(T) (5%) met our marks. The highest step of one atom's removal didn't predict the measured activation energies of eight whole etches of Si and SiO₂, and missed our mark. Three of those, all by halogens or their atoms, had a stage for which no path to a stable product was found, and the other five were off by 0.8 eV on average (about 80%).", "In a random 44 steps with a whole barrier, a harder search from another seed moved that by a mean 0.04 eV (3%), and lowered no highest saddle by over 0.05 eV, but in two it found only a barrier 0.3 or 0.5 eV (5 or 48%) higher. Of eight with a partial or stray path, it lowered one by 1.05 eV (75% of those barriers' mean). Of 11 with no barrier, it gave a saddle in one. ", "Energies are electronic ones, extrapolated to no smearing, with no zero-point, thermal or entropy terms and no spin–orbit coupling. They hold for this slab and coverage, and the slab's size wasn't varied for this case.", "A surface that earlier steps prepared may not be in its lowest form. "], "doubts": ["In this step both of the molecule's halves form new bonds. A step in which one atom is taken and the rest escapes as a radical wasn't searched, and may be easier.", "Some of these results are doubtful; see the notes after them."], "reacting_bonds": {"mechanism_searched": "The reacting Si atom gains Br, and the Si atom from which it parts gains Br.", "where_the_product's_search_began": "directly", "bonds_to_form": ["Si46–Br75", "Si43–Br76"], "bonds_to_break": ["Br75–Br76", "Si46–Si43"]}, "outcome": "No path for this step was found, so the barrier is unknown. The search ended thus: “The search hadn't ended after 480 DFT calculations.” The product is the lowest that a separate search with the potential found, relaxed by DFT. That was the first search's, and a lower one was then found.", "values": [{"quantity": "barrier", "definition": "No path was found.", "eV": null}, {"quantity": "adsorption energy", "definition": "The energy of the adsorbed complex less that of the reactants apart. It's negative where the gas binds, before it reacts. Only places near the reacting sites were searched.", "eV": {"r²SCAN+rVV10": -0.41, "HSE06-D3(BJ)": -0.46, "rev-vdW-DF2": -0.42, "RPBE": 0.06, "ωB97M-V": -0.3}, "agreement": "The slab's 4 methods with dispersion agree on the sign, and span 0.16 eV, or 39% of r²SCAN+rVV10's value. RPBE, without dispersion, has the opposite sign to r²SCAN+rVV10.", "zero_point_term_to_add_eV": {"r²SCAN+rVV10": 0.01}}, {"quantity": "reaction energy, with further reactions", "definition": "The energy of the surface after the step less that of the reactants apart. It's negative where the step releases energy. It isn't that of the equation as written, since other bonds have changed too (in the surface after the step, Si28–Si43 parted).", "eV": {"r²SCAN+rVV10": 0.12, "HSE06-D3(BJ)": 0.19, "rev-vdW-DF2": 0.11, "RPBE": 0.78, "ωB97M-V": 0.05}, "agreement": "The slab's 4 methods with dispersion agree on the sign, and span 0.14 eV, or 117% of r²SCAN+rVV10's value. RPBE, without dispersion, has the same sign as r²SCAN+rVV10.", "zero_point_term_to_add_eV": {"r²SCAN+rVV10": 0.0}}, {"quantity": "reaction energy to the lowest product found", "definition": "The same equation's energy, to the lowest product of a separate search over sites and conformers, which a learned potential proposed and DFT relaxed. No path to that product was calculated. This case's series take this value. Its route or site: directly. In it Si45 is bonded to Br76, Si48, Si54 and Si30; Si46 is bonded to Br75, Br72, Br73 and Si43; Br75 is bonded to Si46; Br76 is bonded to Si45.", "eV": {"r²SCAN+rVV10": -1.05, "HSE06-D3(BJ)": -1.03, "rev-vdW-DF2": -0.92, "RPBE": -0.16, "ωB97M-V": -1.12}, "agreement": "The slab's 4 methods with dispersion agree on the sign, and span 0.20 eV, or 19% of r²SCAN+rVV10's value. RPBE, without dispersion, has the same sign as r²SCAN+rVV10."}], "states": {"about": "All of these are r²SCAN+rVV10's, unless a key names another method. An atom's number is its place in the cell, and a bonded neighbour is any atom within about 1.3 times the sum of the covalent radii, which at a saddle can be a mere contact. Energies count from the surface before the step, with any arriving gas far away. Stiff vibrations are the harmonic ones above 1300 cm⁻¹, of the atoms around the reacting bonds alone. Bader's charges are left out where their basins were doubtful, and on a slab with covalent bonds between like atoms, where their signs can mislead. Löwdin's are on another scale, and are too positive by the electrons that their orbitals miss, as their mean shows. A slab's gap and edges are those of the whole thin slab at its k-points, surface states and underside included, so they aren't the material's own. Those points omit Γ, so they can overstate even the slab's gap, and serve only to compare states. Where a molecule has no bound empty level, its LUMO is a state of its box. The dipole is the whole cell's, and is positive where its positive end is on top.", "in_order": [{"state": "the surface before the step", "is": "a minimum", "lengths_Å": {"Si46–Si43": 2.39}, "stiff_vibrations_per_cm": [2150, 2156, 2193], "bonded_neighbours_Å": {"Si43": "Si47 2.35, Si52 2.35, Si46 2.39, Si28 2.41", "Si46": "Br73 2.26, Br72 2.29, Si45 2.39, Si43 2.39"}, "loewdin_charges_e": {"Si43": 0.0, "Si46": 0.5, "mean of all atoms": 0.04}, "gap_eV": {"r²SCAN+rVV10": 1.47, "HSE06-D3(BJ)": 1.9}, "band_edges_from_the_vacuum_eV": {"r²SCAN+rVV10": {"highest_filled": -5.38, "lowest_empty": -3.91}, "HSE06-D3(BJ)": {"highest_filled": -5.63, "lowest_empty": -3.73}}, "dipole_e_Å": -0.2}, {"state": "the arriving gas", "is": "a molecule of Br₂", "lengths_Å": {"Br75–Br76": 2.29}, "bonded_neighbours_Å": {"Br75": "Br76 2.29", "Br76": "Br75 2.29"}, "loewdin_charges_e": {"Br75": 0.03, "Br76": 0.03, "mean of all atoms": 0.03}, "homo_lumo_gap_eV": {"r²SCAN+rVV10": 2.65, "HSE06-D3(BJ)": 3.71}}, {"state": "the adsorbed complex", "is": "a minimum off the path, the lowest that was found with the gas whole, which may lie at another site", "energy_eV": -0.41, "lengths_Å": {"Br75–Br76": 2.34, "Br75–Br72": 2.98, "Br75–H65": 2.93}, "stiff_vibrations_per_cm": [2155, 2161, 2184], "bonded_neighbours_Å": {"H65": "Si48 1.49", "Br72": "Si46 2.34", "Br75": "Br76 2.34", "Br76": "Br75 2.34"}, "loewdin_charges_e": {"H65": -0.03, "Br72": -0.14, "Br75": 0.01, "Br76": -0.07, "mean of all atoms": 0.04}, "gap_eV": {"r²SCAN+rVV10": 1.43, "HSE06-D3(BJ)": 1.9}, "dipole_e_Å": -0.39}, {"state": "the surface after the step", "is": "a minimum", "energy_eV": 0.12, "lengths_Å": {"Si46–Br75": 2.36, "Si43–Br76": 2.27, "Br75–Br76": 3.51, "Si46–Si43": 3.73}, "stiff_vibrations_per_cm": [2108, 2139, 2177], "bonded_neighbours_Å": {"Si43": "Br76 2.27, Br75 2.42, Si47 2.33, Si52 2.35", "Si46": "Br73 2.23, Br72 2.23, Br75 2.36, Si45 2.44", "Br75": "Si46 2.36, Si43 2.42", "Br76": "Si43 2.27"}, "loewdin_charges_e": {"Si43": 0.44, "Si46": 0.63, "Br75": 0.07, "Br76": -0.19, "mean of all atoms": 0.04}, "gap_eV": {"r²SCAN+rVV10": 1.26, "HSE06-D3(BJ)": 1.69}, "band_edges_from_the_vacuum_eV": {"r²SCAN+rVV10": {"highest_filled": -4.89, "lowest_empty": -3.63}, "HSE06-D3(BJ)": {"highest_filled": -5.12, "lowest_empty": -3.43}}, "dipole_e_Å": 0.16, "other_bonds_since_the_reactants": "Si43–Br75 formed, and Si28–Si43 parted"}]}, "structures": {"about": "Positions in Å of the reacting groups and the atoms that hold them, with the vacuum along +z. The minima and saddles are r²SCAN+rVV10's. The slab is periodic in its plane, so two bonded atoms may be printed a cell apart.", "the surface before the step": "Si28 1.95 5.52 11.52; Si43 1.83 5.51 13.93; Si45 3.77 2.16 13.93; Si46 3.26 4.10 15.23; Si47 1.89 7.76 14.59; Si52 -0.17 4.43 14.52; Br72 1.96 3.35 16.95; Br73 4.80 4.98 16.63", "the surface after the step": "Si28 1.92 5.57 11.76; Si43 1.21 6.01 15.47; Si45 3.75 2.11 14.00; Si46 3.69 3.31 16.12; Si47 1.80 8.11 14.66; Si52 -0.18 4.25 14.77; Br72 2.08 2.77 17.57; Br73 5.56 3.22 17.34; Br75 3.45 5.65 16.34; Br76 0.23 6.49 17.46"}, "notes_on_the_results": {"doubts": ["By the surface after the step, Si28–Si43 parted too. The equation doesn't show that, and the energies include it.", "In the surface after the step Br75 bridges Si43 and Si46, which the equation doesn't show."]}, "run_times": ["r²SCAN+rVV10 relaxation, with the learned potential PET-MAD choosing the steps, 14 runs (72 to 76 atoms): 19 to 83 s each on 16 vCPUs (AMD EPYC, Intel Xeon).", "r²SCAN+rVV10 single point, with a search for lower electronic states, 17 runs (72 to 76 atoms): 34 to 144 s each on 16 vCPUs (AMD EPYC, Intel Xeon).", "search for the lowest product with the learned potential PET-MAD and D3(BJ), 2 runs (74 to 76 atoms): 141 to 173 s each on 16 vCPUs (AMD EPYC, Intel Xeon).", "r²SCAN+rVV10 relaxation of a molecule in the DFT code, with the learned potential PET-MAD choosing the steps, 2 runs (2 atoms): 9 to 11 s each on 8 vCPUs (AMD EPYC).", "r²SCAN+rVV10 single point of a molecule in the DFT code, with a search for lower electronic states, 2 runs (2 atoms): 12 to 13 s each on 8 vCPUs (AMD EPYC).", "relaxations with the learned potential PET-MAD and D3(BJ) (74 atoms): 125 s on 8 vCPUs (AMD EPYC).", "search for the step's paths with the learned potential PET-MAD and D3(BJ), 2 runs (76 atoms): 1,841 to 2,991 s each on 16 vCPUs (AMD EPYC).", "starts for a second search with the learned potential PET-MAD and D3(BJ), 2 runs (76 atoms): 144 to 176 s each on 8 vCPUs (AMD EPYC, Intel Xeon).", "searches for saddles and their ends with a learned potential, and not DFT, 2 runs (76 atoms): 97 to 229 s each on one shared H100.", "r²SCAN+rVV10 search for saddles and their ends in the DFT code, with the learned potential PET-MAD choosing the steps, 2 runs (76 atoms): 1,530 to 3,917 s each on 16 vCPUs (AMD EPYC).", "rev-vdW-DF2 single point of a molecule in the DFT code, with a search for lower electronic states (2 atoms): 9 s on 8 vCPUs (AMD EPYC).", "RPBE single point of a molecule in the DFT code, with a search for lower electronic states (2 atoms): 5 s on 8 vCPUs (AMD EPYC).", "HSE06-D3(BJ) single point of a molecule in the DFT code, with a search for lower electronic states (2 atoms): 8 s on 8 vCPUs (AMD EPYC).", "ωB97M-V single point of a molecule in the DFT code, with a search for lower electronic states (2 atoms): 19 s on 8 vCPUs (AMD EPYC).", "rev-vdW-DF2 single point, with a search for lower electronic states, 5 runs (74 to 76 atoms): 30 to 54 s each on 16 vCPUs (AMD EPYC).", "RPBE single point, with a search for lower electronic states, 5 runs (74 to 76 atoms): 23 to 61 s each on 16 vCPUs (AMD EPYC, Intel Xeon).", "HSE06-D3(BJ) single point, with a search for lower electronic states, 3 runs (74 to 76 atoms): 14 to 17 s each on one H200.", "ωB97M-V single point, with a search for lower electronic states, 3 runs (74 to 76 atoms): 30 to 36 s each on one H200.", "r²SCAN+rVV10 force constants by finite differences in the DFT code, 8 runs (74 to 76 atoms): 479 to 1,688 s each on 16 vCPUs (AMD EPYC, AMD EPYC 9755).", "r²SCAN+rVV10 force constants by finite differences in the DFT code (2 atoms): 21 s on 8 vCPUs (AMD EPYC).", "single points on a second search's paths with the learned potential PET-MAD and D3(BJ) (76 atoms): 37 s on 4 vCPUs (AMD EPYC).", "rev-vdW-DF2 single points on 3 structures in the DFT code, with a search for lower electronic states (76 atoms): 116 s on 16 vCPUs (AMD EPYC).", "RPBE single points on 3 structures in the DFT code, with a search for lower electronic states (76 atoms): 94 s on 16 vCPUs (AMD EPYC).", "HSE06-D3(BJ) single points on 3 structures in the DFT code, with a search for lower electronic states (76 atoms): 52 s on one H200.", "search for open lines to the bond with the learned potential PET-MAD and D3(BJ) (76 atoms): 464 s on 16 vCPUs (Intel Xeon).", "search for an intact product with the learned potential PET-MAD and D3(BJ) (76 atoms): 224 s on 16 vCPUs (Intel Xeon).", "HSE06-D3(BJ) single point, with a search for lower electronic states (76 atoms): 283 s on 16 vCPUs (AMD EPYC).", "ωB97M-V single point, with a search for lower electronic states (76 atoms): 1,806 s on 16 vCPUs (Intel Xeon).", "HSE06-D3(BJ) single point, with a search for lower electronic states (76 atoms): 14 s on one H100.", "ωB97M-V single point, with a search for lower electronic states (76 atoms): 35 s on one H100."]}